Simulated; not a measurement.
{"formula": "MgSO4·5H2O", "space_group": "P-1", "property": "Bader charges", "method": {"name": "r²SCAN+rVV10, with Bader's analysis of the density", "program": "our DFT code", "known_error": "In our tests on over 100 crystals, our DFT code's and VASP's mean charges of an element differed by 0.01 e in the median, and by about 0.3 e at most, in perchlorates, where our DFT code's match a calculation with all the electrons."}, "notes": ["Sites are numbered by element in the order of the structure's list, and are given only where an element's atoms differ by 0.05 e or more.", "A Bader charge is not an oxidation state: in a salt it's usually smaller, and in an alloy it also counts how the atoms share the space.", "Our own script averages the atoms' charges, and gives any maximum of the density on a bond between two like atoms of a non-metal or metalloid to those atoms.", "The remaining notes are on the crystal's structure and ground state.", "The gap in r²SCAN+rVV10 is typically 20 to 30% too narrow, by our tests."], "caution": "The crystal's structure or ground state is in some doubt; see the notes after the results.", "values": {"mean_charges_e": {"Mg": 1.78, "H": 0.64, "S": 4.1, "O": -1.36}, "charges_of_unlike_sites_e": {"O1": -1.32, "O2": -1.31, "O3": -1.29, "O4": -1.28, "O5": -1.43, "O6": -1.47, "O7": -1.47, "O8": -1.24, "O9": -1.43}, "mean_basin_volumes_Å3": {"Mg": 4.6, "H": 1.8, "S": 3.4, "O": 16.5}}, "structure": {"cell": {"a": 5.488, "b": 6.603, "c": 10.523, "alpha": 69.03, "beta": 82.24, "gamma": 78.84}, "sites": [["Mg", "1a", 0, 0, 0], ["Mg", "1b", 0, 0, 0.5], ["H", "2i", -0.0207, 0.4082, 0.348], ["H", "2i", 0.1946, 0.249, 0.5799], ["H", "2i", 0.1574, 0.8182, 0.7942], ["H", "2i", 0.2177, 0.3186, 0.9841], ["H", "2i", 0.2931, 0.6208, 0.6383], ["H", "2i", 0.2618, 0.3068, 0.8351], ["H", "2i", 0.1712, 0.4849, 0.1277], ["H", "2i", 0.4306, 0.0779, 0.5831], ["H", "2i", 0.2553, 0.2335, 0.2054], ["H", "2i", 0.3766, 0.7587, 0.8859], ["S", "2i", 0.2848, 0.7705, 0.2808], ["O", "2i", 0.1251, 0.7042, 0.6402], ["O", "2i", 0.1385, 0.294, 0.9134], ["O", "2i", 0.2753, 0.1393, 0.5389], ["O", "2i", 0.2162, 0.8532, 0.8657], ["O", "2i", 0.0903, 0.6323, 0.3426], ["O", "2i", 0.2475, 0.9502, 0.3415], ["O", "2i", 0.2725, 0.8749, 0.1318], ["O", "2i", 0.2964, 0.3584, 0.1264], ["O", "2i", 0.4657, 0.3572, 0.6903]], "relaxed_in": "r²SCAN+rVV10", "starting_structure": "a calculated one from the Materials Project"}, "ground_state": {"method": "r²SCAN+rVV10", "program": "our DFT code", "energy_above_hull_meV_per_atom": 12, "magnetic_order": "none"}, "notes_on_the_results": {"notes": ["The remaining notes are on the crystal's structure and ground state.", "The crystal's relaxation moved far from the starting structure.", "Another structure of this formula, a measured one (COD 9007552) in space group P-1 too but with its atoms arranged differently, lies 11 meV per atom below the crystal."]}, "run_times": {"this_property": ["Our DFT code, r²SCAN+rVV10 single point with Bader charges (42 atoms, 120 k-points): 23 s on 16 vCPUs (AMD EPYC)."]}}